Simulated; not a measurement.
{"material": "amorphous SiO₂/largely crystalline HfO₂ with an oxide layer of 75% W and 25% Rb", "family": "dipole layers between amorphous silica and largely crystalline hafnia", "design": {"dopant": "W", "codopant": "Rb", "share": 25}, "added_cations_1e14_per_cm2": {"Rb": 1.81, "W": 5.44}, "method": "Learned potentials made this structure. NEP89 quenched the two films, and PET-MAD relaxed them, and then, with every mass set to 25 u, melted the middle of the stack at 5000 K, held it at 3200 K for 4.5 ps, cooled it to 1400 K in 9 ps and then to 100 K, and relaxed it. r²SCAN at 500 eV (PAW, Γ point, dipole correction) then relaxed it for up to 12 steps, towards 0.12 eV/Å. Atoms tagged 0 stayed where the potentials put them, and those tagged 2 moved as one body. The undoped stacks' and crystalline oxides' values were calculated beforehand in the DFT code, with the same PAW files. A threshold shift is the vacuum step of a blank, which is the same stack with a layer of HfO₂, less this stack's.", "check_against_measurements": "This method missed its check: for six elements, differences between mean shifts were 0.32 V off, where 0.25 was allowed and predicting no change gives 0.44. That supports a large change's direction, and not its size. The other quantities are unchecked. No measured shift was compared for Rb. No measured shift was compared for W.", "limits": "There is no silicon channel, gate metal or fixed charge, and the layer was put at the interface by hand. The potentials have no explicit long-range electrostatics. PET-MAD's energies favour large dipoles more than r²SCAN's do, so it probably exaggerates differences between layers. The slab's free faces can set its gap. The melt's height is fixed by an assumed volume for each oxide, which the added thickness mostly repeats.", "note": "This is one small glass. Its step scatters from glass to glass by 0.6 to 1.2 V, depending on the layer, so only the mean of many is a prediction. A state's shares are as the DFT code divides it among the atoms, and another division would give other shares.", "zero_of_the_shifts": "The blank only adds HfO₂ to HfO₂, which should shift nothing, yet its vacuum step lies 0.26 ± 0.05 V from that of the stack with no layer, for an unknown cause. So the zero of these shifts is unsure by about that much, and those from the blank were mostly more negative than the measured ones.", "threshold_shift_of_all_cells_V": {"mean": -0.943, "standard_error": 0.091, "cells": 125, "mean_from_the_stack_with_no_layer": -0.665}, "r2SCAN": {"vacuum_step_hafnia_less_silica_eV": 0.365, "slab_gap_eV": 2.698, "highest_filled_state_shares": {"Si": 0.0, "O": 0.93, "Hf": 0.06, "W": 0.0, "Rb": 0.0}, "lowest_empty_state_shares": {"Si": 0.0, "O": 0.37, "Hf": 0.07, "W": 0.56, "Rb": 0.0}, "threshold_shift_V": -1.216, "largest_force_left_eV_per_angstrom": 0.127, "dopants": {"Rb": {"effective_coordination_number": 5.1, "oxygen_bond_angstrom": 2.884, "share_of_its_oxygens_on_Si": 0.22, "share_of_its_oxygens_on_Hf": 0.22}, "W": {"effective_coordination_number": 4.3, "oxygen_bond_angstrom": 1.814, "share_of_its_oxygens_on_Si": 0.0, "share_of_its_oxygens_on_Hf": 0.82}}, "Si_O_Si_bridges": 48, "oxygens_on_one_Si": 0, "O_O_bonds": 0}, "structure_from_the_learned_potentials": {"cell_angstrom": [10.5, 10.5, 31.0], "elements": "Si O Si O O O O O O Si O O O O Si Si O Si O Si O O O O Si O Si Si O O Si O O Si Si Si O O O Si O Si O O O Si Si Si Si O O O O O O O O O O O Si Si O O Si O O Si O O O O O O O Hf Hf O O Hf O O O Hf O O Hf O Hf O O Hf O Hf O O Hf Hf O O Hf O O Hf O O O O Hf Hf Hf O O O O O Hf O Hf O O O O O O O O Hf Hf O O O Hf Hf Hf O O O O O O Hf Hf O O O W W O O O O O O O O Rb O W O O O O O O W W Rb O O W", "tags": "000101000011010100011110011110011111011001010010000110010001110111100011112121111121212121212111112212112121222211122122222112111221221212221222111111111111111111111111111", "positions_angstrom": [[9.522, 5.212, 6.707], [1.116, 10.161, 7.918], [8.882, 2.516, 6.7], [1.496, 9.864, 12.008], [2.77, 6.05, 5.875], [8.237, 2.928, 12.687], [8.828, 3.955, 5.923], [6.67, 3.954, 9.273], [2.35, 8.626, 5.992], [1.227, 9.735, 6.328], [0.412, 7.547, 12.77], [9.159, 5.512, 12.771], [7.623, 1.512, 6.433], [4.594, 8.305, 10.348], [9.323, 7.994, 6.647], [3.395, 4.424, 9.446], [2.025, 3.406, 5.612], [4.542, 7.228, 9.158], [2.175, 1.933, 7.663], [2.651, 0.366, 11.423], [8.626, 1.188, 10.772], [0.782, 1.863, 9.837], [2.352, 1.892, 11.895], [5.944, 7.46, 8.339], [6.15, 8.318, 6.959], [4.049, 10.298, 12.007], [9.414, 7.056, 12.31], [10.278, 8.021, 9.702], [2.781, 0.287, 9.81], [8.635, 5.38, 8.075], [1.447, 2.0, 6.206], [7.395, 9.38, 10.758], [6.216, 2.088, 11.205], [7.239, 9.211, 12.372], [9.251, 4.053, 12.046], [1.342, 2.867, 11.016], [1.71, 0.561, 5.485], [4.279, 3.112, 9.786], [7.359, 0.297, 12.9], [3.375, 7.465, 6.443], [9.518, 6.581, 5.864], [7.599, 1.63, 11.944], [7.717, 8.217, 6.539], [4.249, 5.761, 9.806], [3.365, 7.484, 8.068], [2.111, 4.739, 6.588], [1.582, 8.222, 11.871], [8.258, 4.146, 9.05], [6.875, 0.624, 7.599], [3.033, 4.495, 7.884], [9.944, 7.774, 8.153], [8.373, 8.173, 12.91], [0.237, 3.398, 12.066], [5.924, 9.937, 7.052], [8.842, 2.826, 8.298], [9.932, 9.568, 10.054], [4.935, 7.755, 5.988], [0.576, 4.932, 7.087], [10.242, 9.147, 5.958], [1.295, 7.821, 10.299], [8.504, 10.283, 9.977], [5.808, 2.656, 9.72], [5.98, 1.523, 8.592], [9.348, 7.098, 10.678], [4.402, 8.697, 11.896], [8.919, 4.29, 10.493], [5.793, 8.559, 12.707], [1.67, 0.915, 8.815], [10.326, 1.927, 6.328], [8.086, 10.448, 8.444], [2.078, 4.17, 10.379], [3.085, 7.85, 12.37], [4.928, 6.244, 21.776], [10.124, 0.547, 20.176], [1.386, 4.591, 25.511], [10.036, 2.129, 21.452], [8.392, 6.036, 23.98], [2.888, 4.312, 20.916], [6.808, 8.687, 19.395], [8.138, 10.189, 19.928], [8.425, 6.224, 21.819], [6.698, 3.787, 19.852], [6.634, 2.2, 23.505], [10.017, 7.684, 21.346], [1.38, 2.148, 25.448], [6.721, 6.195, 19.861], [3.135, 3.444, 25.087], [1.429, 1.313, 21.907], [6.636, 3.45, 25.091], [0.351, 3.896, 20.837], [4.889, 9.842, 25.507], [4.981, 4.812, 20.302], [10.133, 7.443, 23.49], [3.134, 8.186, 21.472], [2.027, 1.704, 19.535], [6.701, 1.118, 19.62], [5.441, 1.879, 18.102], [8.417, 4.889, 20.203], [6.639, 10.17, 23.694], [8.392, 9.848, 25.505], [6.236, 7.146, 17.989], [3.139, 4.914, 23.695], [1.282, 6.384, 21.87], [6.568, 7.683, 21.342], [10.136, 10.17, 23.684], [8.255, 0.962, 21.777], [3.134, 2.193, 23.499], [9.587, 8.673, 19.327], [4.89, 0.785, 23.985], [10.139, 8.697, 25.073], [1.387, 0.782, 23.972], [10.128, 2.197, 23.493], [8.391, 6.642, 17.751], [4.612, 5.646, 18.399], [4.282, 0.234, 18.028], [8.388, 2.155, 25.457], [4.89, 6.033, 23.984], [8.417, 3.456, 21.586], [3.141, 8.696, 25.077], [6.65, 7.448, 23.498], [3.143, 7.442, 23.495], [3.141, 10.166, 23.687], [4.883, 4.594, 25.515], [3.924, 9.678, 15.25], [5.017, 3.524, 21.876], [1.389, 7.4, 25.443], [8.323, 8.83, 21.529], [2.884, 6.703, 17.846], [6.565, 2.301, 21.362], [8.399, 7.404, 25.456], [6.638, 4.921, 23.702], [4.991, 8.773, 21.584], [8.387, 0.789, 23.979], [1.388, 6.028, 23.976], [3.388, 2.159, 21.287], [4.882, 2.151, 25.461], [9.438, 8.863, 16.479], [4.894, 7.401, 25.454], [8.388, 4.599, 25.512], [10.138, 4.915, 23.691], [4.399, 2.737, 19.56], [6.644, 8.698, 25.083], [10.135, 3.444, 25.083], [1.39, 9.842, 25.498], [3.292, 5.829, 16.018], [9.308, 3.502, 18.818], [4.995, 9.726, 16.627], [1.491, 0.028, 19.844], [2.702, 6.952, 19.902], [4.519, 3.199, 16.728], [6.242, 5.785, 16.364], [4.979, 4.42, 14.277], [0.922, 7.123, 17.297], [1.083, 8.969, 21.241], [8.743, 0.656, 18.032], [9.752, 2.468, 16.07], [4.715, 1.723, 14.055], [6.441, 8.573, 16.539], [4.791, 4.809, 15.95], [5.99, 0.71, 16.302], [4.318, 8.112, 17.725], [1.394, 9.72, 18.312], [4.937, 1.035, 21.879], [7.111, 2.879, 17.172], [1.792, 5.009, 18.556], [1.446, 5.234, 20.291], [8.778, 2.362, 17.503], [0.279, 0.123, 14.912], [3.118, 10.056, 20.564], [10.184, 6.222, 19.851], [9.796, 7.769, 17.749]]}, "structure_after_r2SCAN": {"cell_angstrom": [10.5, 10.5, 31.0], "elements": "Si O Si O O O O O O Si O O O O Si Si O Si O Si O O O O Si O Si Si O O Si O O Si Si Si O O O Si O Si O O O Si Si Si Si O O O O O O O O O O O Si Si O O Si O O Si O O O O O O O Hf Hf O O Hf O O O Hf O O Hf O Hf O O Hf O Hf O O Hf Hf O O Hf O O Hf O O O O Hf Hf Hf O O O O O Hf O Hf O O O O O O O O Hf Hf O O O Hf Hf Hf O O O O O O Hf Hf O O O W W O O O O O O O O Rb O W O O O O O O W W Rb O O W", "tags": "000101000011010100011110011110011111011001010010000110010001110111100011112121111121212121212111112212112121222211122122222112111221221212221222111111111111111111111111111", "positions_angstrom": [[9.522, 5.212, 6.707], [1.116, 10.161, 7.918], [8.882, 2.516, 6.7], [1.493, 9.898, 11.98], [2.77, 6.05, 5.875], [8.213, 2.941, 12.681], [8.828, 3.955, 5.923], [6.67, 3.954, 9.273], [2.35, 8.626, 5.992], [1.227, 9.735, 6.328], [0.408, 7.552, 12.74], [9.15, 5.522, 12.757], [7.623, 1.512, 6.433], [4.596, 8.312, 10.33], [9.323, 7.994, 6.647], [3.387, 4.428, 9.449], [2.025, 3.406, 5.612], [4.542, 7.228, 9.158], [2.175, 1.933, 7.663], [2.667, 0.386, 11.438], [8.601, 1.202, 10.758], [0.757, 1.874, 9.804], [2.344, 1.925, 11.861], [5.944, 7.46, 8.339], [6.15, 8.318, 6.959], [4.085, 10.33, 11.955], [9.408, 7.068, 12.304], [10.275, 8.029, 9.711], [2.783, 0.321, 9.81], [8.635, 5.38, 8.075], [1.447, 2.0, 6.206], [7.387, 9.381, 10.765], [6.211, 2.106, 11.203], [7.227, 9.219, 12.392], [9.235, 4.061, 12.052], [1.312, 2.869, 10.99], [1.71, 0.561, 5.485], [4.279, 3.122, 9.787], [7.354, 0.3, 12.89], [3.375, 7.465, 6.443], [9.518, 6.581, 5.864], [7.588, 1.624, 11.954], [7.717, 8.217, 6.539], [4.246, 5.761, 9.8], [3.365, 7.484, 8.068], [2.111, 4.739, 6.588], [1.574, 8.26, 11.873], [8.258, 4.146, 9.05], [6.875, 0.624, 7.599], [3.033, 4.495, 7.884], [9.944, 7.774, 8.153], [8.355, 8.162, 12.898], [0.22, 3.394, 12.056], [5.924, 9.937, 7.052], [8.842, 2.826, 8.298], [9.925, 9.579, 10.046], [4.935, 7.755, 5.988], [0.576, 4.932, 7.087], [10.242, 9.147, 5.958], [1.294, 7.846, 10.292], [8.49, 10.283, 9.989], [5.808, 2.658, 9.719], [5.98, 1.523, 8.592], [9.338, 7.103, 10.667], [4.404, 8.726, 11.878], [8.922, 4.288, 10.487], [5.781, 8.559, 12.696], [1.67, 0.915, 8.815], [10.326, 1.927, 6.328], [8.086, 10.448, 8.444], [2.059, 4.176, 10.36], [3.081, 7.898, 12.35], [4.355, 7.516, 21.164], [9.675, 1.723, 19.601], [0.909, 5.809, 24.927], [9.556, 3.329, 20.853], [7.914, 7.254, 23.397], [2.434, 5.508, 20.345], [6.368, 9.87, 18.803], [7.705, 11.385, 19.349], [7.952, 7.438, 21.211], [6.225, 4.984, 19.221], [6.157, 3.418, 22.921], [9.563, 8.884, 20.779], [0.902, 3.366, 24.864], [6.18, 7.392, 19.325], [2.658, 4.662, 24.503], [0.962, 2.497, 21.312], [6.159, 4.668, 24.507], [-0.072, 5.095, 20.325], [4.412, 11.06, 24.923], [4.503, 6.025, 19.721], [9.656, 8.661, 22.906], [2.741, 9.328, 20.91], [1.6, 2.866, 18.971], [6.3, 2.336, 19.023], [5.034, 3.106, 17.553], [7.921, 6.092, 19.615], [6.162, 11.388, 23.11], [7.915, 11.066, 24.921], [5.755, 8.301, 17.427], [2.662, 6.132, 23.111], [0.82, 7.576, 21.284], [6.112, 8.909, 20.774], [9.658, 11.388, 23.1], [7.787, 2.176, 21.186], [2.657, 3.411, 22.916], [9.126, 9.818, 18.745], [4.412, 2.003, 23.401], [9.662, 9.915, 24.489], [0.91, 2.0, 23.389], [9.651, 3.415, 22.91], [7.882, 7.67, 17.289], [4.146, 6.814, 17.772], [3.878, 1.451, 17.528], [7.91, 3.373, 24.873], [4.412, 7.251, 23.4], [7.939, 4.684, 21.006], [2.663, 9.914, 24.494], [6.172, 8.666, 22.915], [2.665, 8.66, 22.911], [2.664, 11.384, 23.103], [4.406, 5.812, 24.931], [3.405, 10.933, 14.792], [4.587, 4.783, 21.297], [0.911, 8.618, 24.859], [7.879, 10.043, 20.955], [2.404, 7.885, 17.273], [6.101, 3.516, 20.78], [7.922, 8.622, 24.872], [6.161, 6.139, 23.118], [4.566, 10.013, 21.058], [7.91, 2.007, 23.395], [0.911, 7.246, 23.393], [2.907, 3.404, 20.723], [4.405, 3.369, 24.877], [8.902, 9.883, 15.94], [4.417, 8.619, 24.87], [7.911, 5.817, 24.928], [9.661, 6.133, 23.107], [3.956, 3.938, 18.992], [6.167, 9.916, 24.499], [9.657, 4.662, 24.499], [0.913, 11.06, 24.914], [2.818, 7.028, 15.43], [8.858, 4.53, 18.401], [4.539, 10.921, 16.131], [1.065, 1.19, 19.313], [2.231, 8.115, 19.311], [4.113, 4.388, 16.136], [5.78, 6.975, 15.764], [4.506, 5.612, 13.687], [0.449, 8.283, 16.733], [0.628, 10.152, 20.683], [8.326, 1.748, 17.415], [9.472, 3.653, 15.642], [4.531, 2.899, 13.531], [5.944, 9.728, 15.968], [4.322, 6.012, 15.363], [5.585, 1.864, 15.78], [3.84, 9.308, 17.202], [0.954, 10.903, 17.76], [4.453, 2.278, 21.276], [6.749, 4.03, 16.564], [1.351, 6.168, 17.979], [0.984, 6.426, 19.712], [8.387, 3.482, 16.989], [0.505, 1.241, 15.193], [2.686, 11.154, 19.948], [9.736, 7.392, 19.251], [9.287, 8.822, 17.226]]}, "run_times": ["melt and quench of 2 cells with the learned potential PET-MAD, 64 runs (171 atoms): 2,789 to 5,677 s each on 4 vCPUs (AMD EPYC, Intel Xeon).", "r²SCAN relaxation, 128 runs (171 atoms): 146 to 1,477 s each on 16 vCPUs (AMD EPYC, Intel Xeon).", "HSE06 single point, 4 runs (171 atoms): 483 to 1,180 s each on 16 vCPUs (AMD EPYC, Intel Xeon)."]}